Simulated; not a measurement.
{"formula": "La2SiO5", "space_group": "P2_1/c", "property": "point defect", "of": {"defect": "Dy on La's site", "site": ["La", "4e", 0.0106, 0.125, 0.233]}, "method": {"name": "HSE06 supercell at one k-point, with the atoms held where r²SCAN left them after a search in PBEsol, and corrected for its size, with the 4f electrons of Dy held in the core, as many as Dy³⁺ has", "program": "VASP 6.6.1, with our DFT code for the band gap and the permittivities, and pydefect 0.10.1 for the correction", "known_error": "This sort of defect wasn't checked systematically, but donors' levels deeper than 0.1 eV were 0.3 eV from measured ones on average, and anion vacancies' 0.5 eV; any level at which the 4f shell of Dy gains or loses an electron is missing, and so is any charge that needs one; it binds localised holes less deeply than our study in r²SCAN, by up to 2 eV in the widest gaps."}, "notes": ["VASP then ran HSE06 on six of the defect's structures and on the perfect cell, with the atoms held. Those are the states that were stable in r²SCAN or might become so, and the hybrid hasn't tested any other charge. The valence-band top is the perfect cell's highest level, moved by r²SCAN's step from its k-point to the true top, and the gap of 6.2 eV is HSE06's by our DFT code.", "An electron that might trap itself beside it wasn't sought. This Dy has no valence electron left to give once the defect's charge is 0, so at +2 the further holes are on the host's atoms, some of which may have formed a new bond. Only the nearest neighbours are listed, so longer bonds may be left out.", "The remaining notes are on the crystal's structure and ground state.", "The gap in r²SCAN is typically 20 to 30% too narrow, by our tests."], "caution": "Some of these results are doubtful; see the notes after them.", "structure": {"cell": {"a": 9.307, "b": 7.591, "c": 7.023, "beta": 108.86}, "sites": [["La", "4e", 0.0106, 0.125, 0.233], ["La", "4e", 0.3895, 0.1566, 0.0947], ["Si", "4e", 0.299, 0.5755, 0.0421], ["O", "4e", 0.112, 0.1269, 0.9531], ["O", "4e", 0.1207, 0.6313, 0.9944], ["O", "4e", 0.2916, 0.0725, 0.3674], ["O", "4e", 0.3656, 0.0372, 0.7515], ["O", "4e", 0.4087, 0.7412, 0.0529]], "relaxed_in": "r²SCAN", "starting_structure": "a calculated one from the Materials Project"}, "values": {"host_band_gap_eV": 6.24, "stable_charges": [2, 0, -1], "further_charges_may_be_stable": true, "transition_levels": [{"charges": "+2/0", "above_valence_band_eV": 0.84, "below_conduction_band_eV": 5.4}, {"charges": "0/-1", "above_valence_band_eV": 5.93, "below_conduction_band_eV": 0.31}]}, "ground_state": {"method": "r²SCAN", "program": "our DFT code", "energy_above_hull_meV_per_atom": 0, "magnetic_order": "none"}, "notes_on_the_results": {"notes": ["Charges from +4 to −2 were calculated, in a supercell of 64 atoms whose images lie 9.7 Å apart. There, at one mean-value k-point, away from Γ, VASP relaxed 22 defect structures with PBEsol, and then, with r²SCAN, the best at each charge that the defect held. A relaxation stops, often at its first step in the second functional, once it is predicted to gain under 4 meV more in the first or 8 meV in the second, and that gain is counted. One that runs out of steps may have up to 50 meV left. The size correction (after Kumagai and Oba) uses a static permittivity of 13.3 to 15.9 by axis. Of two sites it is on the one that is lowest at a charge of 0, by 0.27 eV in PBEsol. Its other charges were started only there, and on another site its levels may differ.", "A charge of −2 isn't counted, since its last carriers may belong to the host, and stay near the defect only in so small a cell. But it may be a real state of the defect.", "A charge of +3 isn't counted, since in r²SCAN the last carrier at +3 lies on the host, and is repelled by the defect.", "As the Fermi level rises through the gap, the defect's charge seems to go from +3 to +2, then 0, then −1, then −2. (+3/+2) isn't settled, and came out 0.46 eV above the valence-band top and 5.78 eV below the conduction-band bottom. (+2/0) lies 0.84 eV above the valence-band top and 5.40 eV below the conduction-band bottom. It takes more than one electron at once (negative U), and there the charge +1 lies 0.37 eV higher. (0/−1) lies 5.93 eV above the valence-band top and 0.31 eV below the conduction-band bottom. (−1/−2) isn't settled, and came out 6.12 eV above the valence-band top and 0.12 eV below the conduction-band bottom.", "Counting from the valence-band top, the study from r²SCAN's energies, in the same gap, has (+3/+2) at 0.45 eV; (+2/+1) unsettled at 0.53 eV; (+1/0) at 0.83 eV; (0/−1) at 5.79 eV. That study's energy at a charge of +1 isn't plain r²SCAN's, whose self-interaction tends to spread a carrier. The trapped hole's energy is taken from its orbital, as calculated in the same structure without that carrier. Not all of that study's levels are settled.", "At a charge of 0, it has 7 O at 2.28 to 2.57 Å, where La had 7 O at 2.39 to 2.64 Å. At a charge of −1, with one unpaired electron and 67% of the atoms' spin on three La, it has 7 O at 2.18 to 2.59 Å, where La had 7 O at 2.39 to 2.64 Å. At a charge of −2, it has 7 O at 2.28 to 2.54 Å, where La had 7 O at 2.39 to 2.64 Å. At a charge of +2, it has 7 O at 2.17 to 2.45 Å, where La had 7 O at 2.39 to 2.64 Å, and lies 0.4 Å off the site, and 2 O atoms have moved 0.8 Å towards the defect's site. At a charge of +3, with one unpaired electron and 91% of the atoms' spin on two O, it has 7 O at 2.11 to 2.41 Å, where La had 7 O at 2.39 to 2.64 Å, and lies 0.5 Å off the site, and one O atom has moved 1.0 Å towards the defect's site.", "At a charge of +3, HSE06 leaves a force of 1.5 eV/Å, net of any in the perfect cell, on an atom, so that state might gain up to some tenths of an eV by relaxing. With self-interaction taken out, the study in r²SCAN traps a hole 0.83 eV from the valence-band top, at a charge of +1. Methods can differ by half an eV or more on such a carrier, even on one structure.", "The 4f electrons of Dy are held in the core, so any band edge, level or trapping that they would bring is left out. Much of the conduction-band bottom lies on La, whose 4f levels r²SCAN misplaces, so the defect's levels are less sure than usual. That near the conduction-band bottom, and at so high a charge, (−1/−2) may not lie in the gap at all, given the error of the correction for the cell's size.", "In the study in r²SCAN, the last hole at a charge of +2 is bound hardly more deeply, if at all, than one that traps itself in the perfect crystal, which gains 0.65 eV with its self-interaction avoided. So it may belong or pass to the host, and that charge may not be stable. HSE06 often makes so wide a gap too narrow, by a few tenths of an eV or, in the widest, by over 2 eV, so levels may lie further from one edge or both than is given, and one just inside the true gap may be missed.", "The remaining notes are on the crystal's structure and ground state.", "Learned potentials relaxed some other structures of this formula and put them higher, and DFT didn't calculate them, so one may still be lower."]}, "run_times": {"this_property": ["Our DFT code, r²SCAN single point (32 atoms, 24 k-points): 11 s on 4 vCPUs (AMD EPYC).", "Our DFT code, HSE06 single point with band energies (32 atoms, 12 k-points, bands at 4 k-points): 3.3 min on 16 vCPUs (AMD EPYC).", "Our DFT code, r²SCAN single point with band energies (32 atoms, 54 k-points, bands at 4 k-points): 13 s on 16 vCPUs (Intel Xeon).", "Our DFT code, r²SCAN DFPT Γ-point phonons, permittivity and Born charges with their ground state (32 atoms, 24 k-points, further k-points of its own for the field's response): 65 s on 16 vCPUs (AMD EPYC).", "pydefect, finite-size charge corrections, 39 runs: 2 to 7 s each on 4 vCPUs, summing to 1.9 min.", "Its runs, timed or not, include those on the perfect crystal, and the semilocal search for the defect's structures."]}}